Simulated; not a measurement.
{"formula": "Ti2Fe5GaB2", "space_group": "P4/mbm", "property": "a calculation that gave no result", "of": {"calculation": "magnetocrystalline anisotropy", "settings": {"functional": "r2SCAN", "self-consistent": false}}, "method": {"name": "magnetocrystalline anisotropy, for the crystal as relaxed in r²SCAN", "program": "dft"}, "notes": ["The remaining notes are on the crystal's structure and ground state.", "r²SCAN puts the magnetic metals Cr, Fe and Co too low in energy beside many of their compounds, so one that has been made can seem unstable, most of all where that element is among its competing phases.", "r²SCAN can give a metal moments that are too large, or that the real one lacks, and can choose the wrong order."], "caution": "The crystal's structure or ground state is in some doubt; see the notes after the results.", "structure": {"cell": {"a": 8.416, "c": 3.047}, "sites": [["Ti", "4g", 0.1746, 0.6746, 0], ["Fe", "2c", 0, 0.5, 0.5], ["Fe", "8j", 0.0689, 0.2185, 0.5], ["Ga", "2a", 0, 0, 0], ["B", "4g", 0.3785, 0.8785, 0]], "relaxed_in": "r²SCAN", "starting_structure": "a calculated one from the Alexandria database"}, "ground_state": {"method": "r²SCAN", "program": "dft", "energy_above_hull_meV_per_atom": 156, "magnetic_order": "ferrimagnetic", "kind_of_order_is_decided_in_this_method": false}, "notes_on_the_results": {"notes": ["The anisotropy is not settled, since the spins' response to spin–orbit coupling comes out unstable. An unstable response may be the method's fault, or the calculated collinear order may be no minimum.", "The remaining notes are on the crystal's structure and ground state.", "The magnetic order is undecided, since the lowest states are too close to rank with confidence."]}, "run_times": {"this_calculation": ["r²SCAN single point with force-theorem magnetic anisotropy, stopped by an error, 3 runs (20 atoms, 216 k-points, spin-polarised): 95 s to 3.2 min each on 16 vCPUs (Intel Xeon), summing to 6.9 min."]}}